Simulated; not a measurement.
{"formula": "Rb2KEuF6", "space_group": "P2_1/c", "property": "orbital make-up of the electronic states", "method": {"name": "r²SCAN, with Löwdin's projections of the states", "program": "our DFT code", "known_error": "In our tests on 61 crystals, our DFT code and VASP agreed within 0.05 eV on a centre and 1 point on a share nine times in ten, but another choice of orbitals often changes a share by 10 to 60% of itself, and typically moves a centre by 0.1 eV, or by 0.3 for an early metal's d and 0.7 for a metal's p."}, "notes": ["Our DFT code projects the states on free atoms' orbitals, made orthogonal by Löwdin's method, and our own script averages over energy, so counts and shares are approximate.", "A shell's centre is the mean energy of the middle 80% of its filled states, over all its element's atoms, and its marks are the means around their 10% and 90% points. Its count includes its share of the bonds, so a formally empty shell has one too.", "What a shell has below the lowest energy that is counted, as in the 2s bands of N, O and F, is left out, so its count can be short.", "Energies are from the valence-band top, and states are counted down to −12 eV, or −17 for Rb 4p and K 3p. A shell may have gaps between its marks, so its centre is a mean and needn't be a level. Weight in a distant band can pull a mark far out, and the centre too.", "The shares of the highest filled and the lowest empty state are means over any states that are degenerate with them. Those within 0.3 eV can differ, since a flatter band nearby can outweigh that state.", "The rest of the states lies in shells that aren't named, such as most elements' outer s, or in no orbital, as between the atoms. Most metals' empty p shells aren't projected on, so their neighbours' counts and shares take in part of that weight.", "The d shell of Eu is wide enough to take in part of the neighbours' states, so its weight in the filled states can be too high.", "These states are calculated without spin–orbit coupling, which would split Eu 4f and Rb 4p.", "The remaining notes are on the crystal's structure and ground state.", "r²SCAN puts Eu's filled 4f levels too high, which narrows the gap of a compound of divalent Eu or closes it, and its volume can be 5% too small. It also binds trivalent Eu too weakly, by about 0.6 eV for each Eu atom beyond its usual error, in our test against measurement.", "Beside the open 4f shell of trivalent Ce, Eu or Yb, the gap in r²SCAN usually opens at the 4f levels, and was 4 to 8 times too narrow in our tests on five oxides.", "r²SCAN can choose the wrong magnetic order, or give one to a crystal that really has none."], "caution": "The crystal's structure or ground state is in some doubt; see the notes after the results.", "values": {"filled_shells": {"Rb 4p": {"electrons_per_atom": 6.0, "centre_eV": -8.72, "lower_mark_eV": -8.8, "upper_mark_eV": -8.6}, "K 3p": {"electrons_per_atom": 6.0, "centre_eV": -10.91, "lower_mark_eV": -10.9, "upper_mark_eV": -10.9}, "Eu 5d": {"electrons_per_atom": 1.0, "centre_eV": -3.05, "lower_mark_eV": -4.7, "upper_mark_eV": -2.8}, "Eu 4f": {"electrons_per_atom": 6.1, "centre_eV": -0.6, "lower_mark_eV": -2.1, "upper_mark_eV": 0.0}, "F 2p": {"electrons_per_atom": 5.7, "centre_eV": -2.52, "lower_mark_eV": -3.2, "upper_mark_eV": -2.1}}, "shares_within_0.3_eV_of_the_valence_band_top_percent": {"Eu 4f": 90, "F 2p": 9, "the rest": 1}, "shares_within_0.3_eV_of_the_conduction_band_bottom_percent": {"Eu 4f": 91, "F 2p": 8, "the rest": 1}, "shares_of_the_highest_filled_state_percent": {"Eu 4f": 87, "F 2p": 12, "the rest": 1}, "shares_of_the_lowest_empty_state_percent": {"Eu 4f": 91, "F 2p": 7, "the rest": 1}, "other_spins_edge_below_the_valence_band_top_eV": 2.01, "other_spins_edge_above_the_conduction_band_bottom_eV": 3.73, "top_and_bottom_have_opposite_spins": false}, "structure": {"cell": {"a": 6.553, "b": 6.703, "c": 11.236, "beta": 124.84}, "sites": [["Rb", "4e", 0.2314, 0.0459, 0.7476], ["K", "2a", 0, 0, 0], ["Eu", "2d", 0.5, 0, 0.5], ["F", "4e", 0.1817, 0.1905, 0.451], ["F", "4e", 0.2519, 0.7353, 0.441], ["F", "4e", 0.3716, 0.0471, 0.2708]], "relaxed_in": "r²SCAN", "starting_structure": "a guess, made by putting other elements into another crystal's structure, and relaxing or resizing it with learned potentials"}, "ground_state": {"method": "r²SCAN", "program": "our DFT code", "energy_above_hull_meV_per_atom": 21, "magnetic_order": "ferromagnetic", "kind_of_order_is_decided_in_this_method": false}, "notes_on_the_results": {"notes": ["The highest energy at which Rb 4p holds most of the states is −8.63 eV, and the next band begins 5.20 eV above that. The highest energy at which K 3p holds most of the states is −10.88 eV, and the next band begins 2.00 eV above that.", "The remaining notes are on the crystal's structure and ground state.", "Its Eu has a moment of about 6 μB, which marks it as trivalent, or nearly so. The real trivalent ion has no moment in its ground state, since its orbital moment, which is left out here, cancels its spin. r²SCAN also puts its one empty majority-spin 4f level at or just above the Fermi level, which closes any real gap or makes it far too narrow.", "The magnetic order is undecided, since the lowest states are too close to rank with confidence."]}, "run_times": {"this_property": ["Our DFT code, r²SCAN single point with density of states (20 atoms, 100 k-points, 486-point k-mesh for the density of states, spin-polarised): 2.9 min on 16 vCPUs (Intel Xeon)."]}}